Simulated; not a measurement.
{"formula": "Y6RuSe5", "space_group": "C2/m", "property": "relaxed structure and formation energy", "method": {"name": "r²SCAN", "program": "dft", "known_error": "On compounds other than oxides and halides in our tests, it missed measured formation enthalpies by 0.06 eV per atom and volumes by 1.6% on average. Its competing phases and elements may have used any of our builds. Put on one zero, their energies agreed within 0.13 meV per atom in nine of ten, but about one magnetic run in fifty ended in another state."}, "notes": ["A learned potential took the relaxation's first steps, and DFT finished it. No distortion of lower symmetry was looked for, except any that an order of spins or orbitals brings, so the crystal may be unstable against one.", "The hull is built from a list of measured and predicted phases of these elements, in the same method. Most of those were relaxed by a learned potential and then loosely by DFT, which in a few left the potential's cell as it was.", "In our tests the cohesive energies of 22 transition metals missed by 0.4 eV per atom on average, and a compound carries its elements' errors in proportion.", "The states at the Fermi level are averaged over about 0.1 eV.", "A label such as Y1 counts that element's sites, in the structure's order.", "The formation energy is relative to hcp Y (ferromagnetic in r²SCAN, unlike the real metal; the moments lower that metal by about 40 meV per Y atom), hcp Ru and trigonal Se.", "Our list of phases has no other structure of this formula, so none was compared."], "caution": "Some of these results are doubtful; see the notes after them.", "values": {"formation_energy_eV_per_atom": -1.772, "energy_above_hull_meV_per_atom": 0, "cohesive_energy_eV_per_atom": 5.41, "band_gap_eV": 0.0, "states_at_fermi_level_per_eV_per_atom": 0.45, "unenhanced_sommerfeld_coefficient_mJ_per_K2_per_mol_of_atoms": 1.06, "density_g_per_cm3": 5.75, "volume_Å3_per_atom": 24.78, "magnetic_order": "antiferromagnetic", "kind_of_order_is_decided_in_this_method": false, "net_moment_μB_per_formula_unit": 0.0, "dimensions_of_bonding": 3, "is_polar": false, "nearest_neighbours_Å": {"Y–Ru": 2.7, "Y–Se": 2.92}, "neighbours": {"Y1": "1 Ru at 2.70 Å and 5 Se (2 at 2.93, 2 at 2.98 and 1 at 3.14 Å)", "Y2": "1 Ru at 2.70 Å and 5 Se at 2.92 to 3.06 Å", "Ru": "6 Y at 2.70 Å [octahedron]", "Se1": "6 Y (4 at 2.93 and 2 at 3.14 Å)", "Se2": "6 Y (4 at 2.93 and 2 at 2.94 Å)", "Se3": "6 Y (2 at 2.92, 2 at 2.98 and 2 at 3.06 Å)"}, "shortest_distances_of_other_pairs_Å": {"Y–Y": 3.8}, "lowest_mixture_of_other_formulas": [{"formula": "YSe", "space_group": "P6_3/mmc", "share_of_atoms": 0.833, "formation_energy_eV_per_atom": -2.01, "structure_is_from": "OQMD"}, {"formula": "Y3Ru2", "space_group": "I4/mmm", "share_of_atoms": 0.104, "formation_energy_eV_per_atom": -0.331, "structure_is_by_analogy": true}, {"formula": "YRu2", "space_group": "P6_3/mmc", "share_of_atoms": 0.062, "formation_energy_eV_per_atom": -0.314, "structure_is_from": "the Materials Project"}], "energy_above_that_mixture_meV_per_atom": -42}, "structure": {"cell": {"a": 7.153, "b": 12.382, "c": 7.125, "beta": 109.56}, "sites": [["Y", "4i", 0.2281, 0, 0.766], ["Y", "8j", 0.2303, 0.1543, 0.2316], ["Ru", "2a", 0, 0, 0], ["Se", "2d", 0, 0.5, 0.5], ["Se", "4g", 0, 0.3348, 0], ["Se", "4h", 0, 0.1754, 0.5]], "relaxed_in": "r²SCAN", "before_relaxation": {"source": "a calculated one from the Alexandria database", "space_group": "C2/m", "cell": {"a": 7.156, "b": 12.388, "c": 7.117, "beta": 109.48}, "sites": [["Y", "4i", 0.2302, 0, 0.7623], ["Y", "8j", 0.2328, 0.1558, 0.2339], ["Ru", "2a", 0, 0, 0], ["Se", "2d", 0, 0.5, 0.5], ["Se", "4g", 0, 0.335, 0], ["Se", "4h", 0, 0.1758, 0.5]]}}, "notes_on_the_results": {"notes": ["Through its 5 Se, each Y shares edges with 8 Y, and corners with 9 Y (Y–Se–Y 80 to 180°). That count leaves out Ru.", "The YSe in the mixture lies 3 meV per atom below a measured form, which is in space group Fm-3m (COD 1538958).", "The relaxed crystal is itself among the listed phases, one from Alexandria.", "The magnetic order is undecided, since the lowest states are too close to rank with confidence. DFT often gives a metal weak moments that the real one lacks, so this one's may not be real.", "In its magnetic order, a distortion strains the crystal by up to 0.2%, which is averaged out in the structure that is given."]}, "run_times": {"relaxation_and_ground_state": ["The learned potential PET-MAD, first guess at the structure, which DFT may not use (12 atoms): 10 s on 4 vCPUs (Intel Xeon).", "r²SCAN single point, 10 runs: from 16 s (12 atoms, 32 k-points, spin-polarised) to 2.6 min (24 atoms, 90 k-points, spin-polarised, light settings) on 4 vCPUs, summing to 7.8 min.", "r²SCAN single point, 7 runs (spin-polarised): from 13 s (12 atoms, 180 k-points, light settings) to 79 s (24 atoms, 144 k-points) on 16 vCPUs, summing to 3.6 min.", "r²SCAN single point, 2 runs (24 atoms, spin-polarised, light settings): 4 s (75 k-points) and 4 s (90 k-points) on one H100 GPU.", "r²SCAN relaxation (12 atoms, 135 k-points, spin-polarised, 4 steps): 20 s on 16 vCPUs (AMD EPYC).", "r²SCAN relaxation, 2 runs: 4 s (12 atoms, 135 k-points, 5 steps) and 7 s (24 atoms, 80 k-points, spin-polarised, 4 steps) on one H100 GPU.", "r²SCAN single point with band energies (24 atoms, 144 k-points, bands at 259 k-points, spin-polarised): 9 s on one H100 GPU.", "Together these used 95 vCPU-minutes and 28 s of an H100."]}}